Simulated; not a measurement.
{"formula": "Li2ZnSnTe4", "space_group": "Pc", "property": "electric field gradients and quadrupole couplings", "method": {"name": "r²SCAN+rVV10", "program": "dft", "known_error": "In our tests on 74 crystals, 83 quadrupole couplings of various elements lay typically 10% from the measured ones, and within 25% four times in five, though small ones can be far off."}, "notes": ["The gradients are for atoms at rest. Vzz is the tensor's principal value of largest size. A coupling is the size of eQVzz/h, for the isotope's tabulated quadrupole moment Q (Stone, IAEA, INDC(NDS)-0833, 2021). A site's number counts its element's sites in the structure's order.", "Spin–orbit coupling is left out, which can move the gradients at and beside Sn and Te. In our tests it moved some heavy elements' by next to nothing, and Bi's in Bi₂Se₃ by over half.", "The remaining notes are on the crystal's structure and ground state.", "The gap in r²SCAN+rVV10 is typically 20 to 30% too narrow, by our tests.", "With spin–orbit coupling a gap in r²SCAN+rVV10 is usually too narrow, so it needn't be nearer the real one than the gap without."], "values": {"sites": {"Li1": {"Vzz_1e21_V_per_m2": 0.02, "asymmetry": 0.33, "isotope": "7Li", "quadrupole_coupling_size_MHz": 0.019, "highest_NQR_line_MHz": 0.01}, "Li2": {"Vzz_1e21_V_per_m2": 0.02, "asymmetry": 0.47, "isotope": "7Li", "quadrupole_coupling_size_MHz": 0.019, "highest_NQR_line_MHz": 0.01}, "Zn": {"Vzz_1e21_V_per_m2": -0.73, "asymmetry": 0.58, "Vzz_axis": "towards a neighbouring Te", "isotope": "67Zn", "quadrupole_coupling_size_MHz": 2.16, "highest_NQR_line_MHz": 0.614}, "Sn": {"Vzz_1e21_V_per_m2": 0.99, "asymmetry": 0.25}, "Te1": {"Vzz_1e21_V_per_m2": 49.0, "asymmetry": 0.6}, "Te2": {"Vzz_1e21_V_per_m2": 49.1, "asymmetry": 0.56}, "Te3": {"Vzz_1e21_V_per_m2": 48.7, "asymmetry": 0.57}, "Te4": {"Vzz_1e21_V_per_m2": 49.5, "asymmetry": 0.56}}}, "structure": {"cell": {"a": 7.272, "b": 7.598, "c": 11.565, "beta": 129.02}, "sites": [["Li", "2a", 0, 0.1571, 0], ["Li", "2a", 0.2607, 0.3354, 0.757], ["Zn", "2a", 0.7549, 0.3245, 0.2504], ["Sn", "2a", 0.5069, 0.1722, 0.503], ["Te", "2a", 0.1174, 0.3293, 0.2491], ["Te", "2a", 0.3871, 0.1707, 0.0086], ["Te", "2a", 0.6344, 0.3471, 0.7535], ["Te", "2a", 0.8837, 0.1847, 0.4992]], "relaxed_in": "r²SCAN+rVV10", "starting_structure": "a guess, made by putting other elements into another crystal's structure, and relaxing or resizing it with learned potentials"}, "ground_state": {"method": "r²SCAN+rVV10", "program": "dft", "energy_above_hull_meV_per_atom": 6, "magnetic_order": "none"}, "run_times": {"this_property": ["r²SCAN+rVV10 single point with electric field gradients (16 atoms, 80 k-points): 30 s on 16 vCPUs (Intel Xeon)."]}}